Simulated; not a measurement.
{"formula": "BaLa3Mn4O12", "space_group": "Pmm2", "property": "band gap", "method": {"name": "HSE06, without phonons or spin–orbit coupling", "program": "dft", "known_error": "In our tests HSE06 and r²SCAN disagreed on which magnets are half-metals, as on Co₂MnSi and Co₂FeSi, and we have no test of one spin's gap against measurement."}, "notes": ["HSE06 exaggerates a metal's splitting of the spins, and can make a half-metal of one that really has no such gap, or no moments.", "The calculation keeps the crystal's symmetry, so it could miss a gap that needs orbitals or charges to order, or atoms to pair.", "The remaining notes are on the crystal's structure and ground state.", "r²SCAN+U can choose the wrong magnetic order, or give one to a crystal that really has none."], "caution": "The crystal's structure or ground state is in some doubt; see the notes after the results.", "structure": {"cell": {"a": 5.531, "b": 7.793, "c": 5.571}, "sites": [["Ba", "1a", 0, 0, 0.0004], ["La", "1b", 0, 0.5, 0.0075], ["La", "1c", 0.5, 0, 0.5087], ["La", "1d", 0.5, 0.5, 0.5077], ["Mn", "2g", 0, 0.2513, 0.5033], ["Mn", "2h", 0.5, 0.2514, 0.0029], ["O", "1a", 0, 0, 0.4717], ["O", "1b", 0, 0.5, 0.5629], ["O", "1c", 0.5, 0, 0.0652], ["O", "1d", 0.5, 0.5, 0.9503], ["O", "4i", 0.2498, 0.2865, 0.2526], ["O", "4i", 0.2615, 0.2327, 0.7405]], "relaxed_in": "r²SCAN+U (U = 1.7 eV on Mn)", "starting_structure": "a calculated one from the Alexandria database"}, "values": {"band_gap_eV": 0.0, "gap_of_one_spin_eV": 4.73, "sizes_of_the_largest_moments_within_atomic_spheres_μB": {"Mn": 3.35}}, "ground_state": {"method": "r²SCAN+U", "program": "dft", "energy_above_hull_meV_per_atom": 0, "band_gap_eV": 0.0, "magnetic_order": "ferromagnetic", "kind_of_order_is_decided_in_this_method": false}, "notes_on_the_results": {"notes": ["It is a half-metal in HSE06: the minority spin has a gap of 4.73 eV, with the Fermi level about 2.4 eV above the gap's lower edge.", "In r²SCAN+U it is a half-metal too.", "The remaining notes are on the crystal's structure and ground state.", "The crystal comes out as a metal with its U, which suits insulators: a U favours moments, and an order of charges or orbitals that would open a gap can be missed."]}, "run_times": {"this_property": ["HSE06 single point with band energies, 2 runs (20 atoms, 64 k-points, bands at 7 k-points, spin-polarised): 2.1 to 2.4 min each on 16 vCPUs (AMD EPYC).", "PBEsol+U single point, 6 runs (20 atoms, 18 k-points, spin-polarised): 12 to 25 s each on 4 vCPUs (AMD EPYC), summing to 2.0 min.", "PBEsol+U search for the lowest filling of the orbitals (20 atoms, 18 k-points, spin-polarised, light settings): 3.0 min on 4 vCPUs (AMD EPYC).", "Together these used 91 vCPU-minutes."]}}